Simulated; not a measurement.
{"formula": "BaLu2O4", "space_group": "Fd-3m", "property": "surface energy and band edges", "of": {"face": "(1 1 1)", "termination": "half a plane of Lu, with Ba at 0.71 Å beneath it as cut"}, "method": {"name": "r²SCAN on a slab", "program": "dft"}, "notes": ["The cut leaves half of one plane on each side, and a face that ends in a whole plane can have very different values.", "The cut breaks 7.2 Lu–O (2.26 Å) and 4.8 Ba–O (2.48 Å) bonds per nm², for the two new faces together.", "The slab is bare and stoichiometric. A learned potential (PET-OMat) chose its cut and starting positions, from which r²SCAN relaxed it.", "The remaining notes are on the crystal's structure and ground state.", "The gap in r²SCAN is typically 20 to 30% too narrow, by our tests."], "caution": "Some of these results are doubtful; see the notes after them.", "structure": {"origin_choice": 2, "cell": {"a": 9.787}, "sites": [["Ba", "8a", 0.125, 0.125, 0.125], ["Lu", "16d", 0.5, 0.5, 0.5], ["O", "32e", 0.2714, 0.2714, 0.2714]], "relaxed_in": "r²SCAN", "starting_structure": "a calculated one from the Open Quantum Materials Database", "slab": {"atoms": 56, "thickness_A": 11.3, "surface_cell": {"a": 6.92, "b": 11.99, "gamma": 90.0}}}, "values": {"surface_energy_J_per_m2": null, "ionisation_energy_eV": null, "electron_affinity_eV": null}, "ground_state": {"method": "r²SCAN", "program": "dft", "energy_above_hull_meV_per_atom": 45, "magnetic_order": "none"}, "notes_on_the_results": {"notes": ["More than 3.5 Å below the face, neighbouring atoms move 0.5 Å against each other as the slab relaxes, so it may no longer be a piece of this crystal. So its figures are unreliable, and none is given as a value.", "The remaining notes are on the crystal's structure and ground state.", "Another structure of this formula, one from the Materials Project in space group Pnma, lies 45 meV per atom below the crystal."], "on_the_method": {"known_error": "None applies, since it gives no value."}}, "run_times": {"this_property": ["The learned potential PET-OMat, first guess at the structure, which DFT may not use (14 atoms): 9 s on 4 vCPUs (AMD EPYC).", "The learned potential PET-OMat, screening and relaxations of candidate slabs, 3 runs (at most 128 atoms): from 2.9 min (1 face) to 7.9 min (7 faces) on 16 vCPUs (AMD EPYC), summing to 14 min.", "r²SCAN single point, 10 runs: from 14 s (28 atoms, 36 k-points) to 4.2 min (168 atoms, 4 k-points, cell with vacuum) on 16 vCPUs, summing to 16 min.", "r²SCAN single point (28 atoms, 30 k-points): 23 s on 4 vCPUs (Intel Xeon).", "r²SCAN relaxation in a fixed cell, 5 runs (cell with vacuum): from 53 s (56 atoms, 6 k-points, 6 steps) to 5.9 min (84 atoms, 6 k-points, 14 steps) on 16 vCPUs (Intel Xeon), summing to 20 min.", "r²SCAN single point with band energies, 2 runs (cell with vacuum): 9.5 min (168 atoms, 4 k-points, bands at 14 k-points) and 13 min (140 atoms, 6 k-points, bands at 17 k-points) on 16 vCPUs (Intel Xeon).", "r²SCAN single point with band energies (14 atoms, 3×3×3 k-mesh, bands at 1 k-point): 4 s on 4 vCPUs (Intel Xeon).", "HSE06 single point with band energies (14 atoms, 3×3×3 k-mesh, bands at 1 k-point): 15 s on 16 vCPUs (Intel Xeon).", "HSE06 single point, 2 runs (2 k-points, cell with vacuum): 4.4 min (84 atoms) and 7.3 min (112 atoms) on 16 vCPUs (Intel Xeon).", "Together these used 23 vCPU-hours.", "These runs were for 3 cuts of its faces together."]}}